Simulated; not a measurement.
{"series": "Loss of nPr from M(nPr)2 as a radical, in the gas", "what_changes": "the central atom, M", "about": "These values are gathered from the members' own records, and the series may have further members that aren't given here. A pair of members is compared in the methods that have both. The methods disagree on it if two put it in opposite orders, each by more than any stated margin, and it's otherwise too close to tell if one is within that margin. Signs are counted likewise. A percentage is null where the mean size is within the margin. Agreement between methods doesn't show that they're right.", "quantities": [{"quantity": "the reaction's enthalpy at 298 K, in kJ/mol", "methods_and_checks": ["Single points, in Gaussian bases, on PBE0-D3(BJ) structures, with shared vibrational and spin–orbit terms. CCSD(T) is in a triple-zeta basis, with MP2's correction to quadruple zeta. A member may never have been made. The check that follows covers only the members that are marked as within it. On 36 measured main-group bond enthalpies (nearly all to H, halogens or alkyls, and none of them to Ga or In), ωB97M-V is off by a mean of 10 kJ/mol (3.1%), and passes the marks that were set beforehand."], "members": [{"member": "Mg(nPr)2", "ωB97M-V": 245.0, "PBE0-D3(BJ)": 220.2, "r²SCAN-D4": 209.4, "ωB97M(2)": 239.9, "CCSD(T)": 243.0}, {"member": "Zn(nPr)2", "note": "Bonds like this one missed the check: ωB97M-V puts the first bonds of ZnEt2, CdMe2 and HgMe2 15 to 26% over their measured values, and CCSD(T) is high too.", "ωB97M-V": 282.4, "PBE0-D3(BJ)": 267.1, "r²SCAN-D4": 257.7, "ωB97M(2)": 290.3, "CCSD(T)": 297.9}, {"member": "Se(nPr)2", "note": "It's within the check.", "ωB97M-V": 263.2, "PBE0-D3(BJ)": 260.9, "r²SCAN-D4": 245.9, "ωB97M(2)": 275.0, "CCSD(T)": 270.8}, {"member": "Te(nPr)2", "note": "It's within the check.", "ωB97M-V": 213.5, "PBE0-D3(BJ)": 211.8, "r²SCAN-D4": 195.7, "ωB97M(2)": 225.4, "CCSD(T)": 222.4}], "agreement": {"margin": 4.0, "all methods": {"on_each_member's_sign": {"agree": 4, "disagree": 0}, "on_each_pair's_order": {"agree": 6, "disagree": 0}}, "PBE0-D3(BJ) against ωB97M-V": {"on_each_member's_sign": {"agree": 4, "disagree": 0}, "on_each_pair's_order": {"agree": 6, "disagree": 0}, "mean_difference": -11.0, "mean_absolute_difference_as_percent_of_the_mean_size": 4.4, "mean_absolute_difference_in_changes_between_members_as_percent_of_their_mean_size": 36.6}, "r²SCAN-D4 against ωB97M-V": {"on_each_member's_sign": {"agree": 4, "disagree": 0}, "on_each_pair's_order": {"agree": 6, "disagree": 0}, "mean_difference": -23.8, "mean_absolute_difference_as_percent_of_the_mean_size": 9.5, "mean_absolute_difference_in_changes_between_members_as_percent_of_their_mean_size": 27.5}, "ωB97M(2) against ωB97M-V": {"on_each_member's_sign": {"agree": 4, "disagree": 0}, "on_each_pair's_order": {"agree": 6, "disagree": 0}, "mean_difference": 6.63, "mean_absolute_difference_as_percent_of_the_mean_size": 3.7, "mean_absolute_difference_in_changes_between_members_as_percent_of_their_mean_size": 24.4}, "CCSD(T) against ωB97M-V": {"on_each_member's_sign": {"agree": 4, "disagree": 0}, "on_each_pair's_order": {"agree": 6, "disagree": 0}, "mean_difference": 7.5, "mean_absolute_difference_as_percent_of_the_mean_size": 3.4, "mean_absolute_difference_in_changes_between_members_as_percent_of_their_mean_size": 23.9}}}, {"quantity": "the length of the bond that breaks, in Å", "methods_and_checks": ["Relaxed in PBE0-D3(BJ), in the DFT code. On 33 measured gas-phase bond lengths, PBE0-D3(BJ) is off by a mean of 0.009 Å (0.5%), and passes the marks that were set beforehand."], "members": [{"member": "Mg(nPr)2", "PBE0-D3(BJ)": 2.107}, {"member": "Zn(nPr)2", "PBE0-D3(BJ)": 1.944}, {"member": "Se(nPr)2", "PBE0-D3(BJ)": 1.95}, {"member": "Te(nPr)2", "PBE0-D3(BJ)": 2.148}]}]}